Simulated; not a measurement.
{"formula": "MgAg", "space_group": "Pm-3m", "property": "the elastic constants, and the bulk, shear and Young's moduli", "method": {"name": "small strains, starting from the crystal as relaxed in OFR2", "program": "VASP 6.6.1", "run_in": "OFR2", "as_run": ["VASP strained the relaxed crystal, in OFR2."], "in_general": "The cell is strained slightly along each independent direction, its atoms are relaxed, and the elastic constants are read from the stresses, in the ground state's own method and magnetic order. The moduli are Hill's means for a dense polycrystal at 0 K. They say how a perfect crystal gives at first, and nothing of when it yields or breaks. Our DFT code, VASP or ABINIT gives the forces and stresses, and our own scripts fit the constants to them. Outside our DFT code they also relax the atoms, and they correct VASP's stress for its cutoff."}, "notes": ["VASP strained the relaxed crystal, in OFR2."], "caution": "Some of these results are doubtful; see the notes after them.", "structure": {"cell": {"a": 3.273}, "sites": [["Mg", "1a", 0, 0, 0], ["Ag", "1b", 0.5, 0.5, 0.5]], "relaxed_in": "OFR2", "starting_structure": "a measured one from the Crystallography Open Database"}, "values": {"bulk_modulus_in_GPa": 75, "shear_modulus_in_GPa": 32, "Young's_modulus_in_GPa": 84}, "notes_on_the_results": {"notes": ["Elastic constants in GPa (atoms relaxed under strains of about 2%): C₁₁ = 93.2, C₁₂ = 66.5, C₄₄ = 56.4.", "A polycrystal, by Hill's mean: bulk modulus 75.4 GPa, shear modulus 31.9 GPa, Young's modulus 83.9 GPa, Poisson's ratio 0.31. The crystal is so anisotropic that the mean is only a rough guide, since Reuss's and Voigt's bounds put the shear modulus between 24.6 and 39.2 GPa."]}, "run_times": {"this_calculation": ["The learned potential PET-OMat, finite-difference Hessian to precondition DFT's relaxation, 2 runs (2 atoms): 1 s each on 4 vCPUs (AMD EPYC).", "VASP, OFR2 relaxation in a fixed cell for the elastic constants, 2 runs (2 atoms, 25×25×25 k-mesh, 1 step): 2.4 to 4.8 min each on 32 vCPUs.", "Together these used 3.9 vCPU-hours."]}}